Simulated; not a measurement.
{"formula": "MnMoN2", "space_group": "Pbcm", "property": "infrared spectrum", "method": {"name": "r²SCAN, from the harmonic vibrations at Γ and the Born charges, with those charges from Berry phases, and with the electronic permittivity in PBEsol+U (U = 3.9 eV on Mn and 4.38 eV on Mo)", "program": "dft", "known_error": "In our tests of r²SCAN on 200 measured infrared and Raman lines of 41 crystals, half of the frequencies were within 1.6% and nine in ten within 7%, soft ones worst, but no intensity was compared with a measurement; none of those tests was on a magnet."}, "notes": ["By symmetry, the optical modes are 6Ag + 7B1g + 6B2g + 5B3g, seen in Raman spectra alone; 5B1u + 6B2u + 5B3u, seen in infrared spectra alone; and 5Au, seen in neither.", "Only a few kinds of bond are examined in naming a mode's motion, so it may also stretch others.", "The lines are at their harmonic, transverse frequencies. Stability away from Γ wasn't calculated. Intensities are areas, averaged over directions and for a mole of the formula as it's written. A relative one has the largest as 100, and is null where symmetry forbids the line. Brackets give the direction of the field that is absorbed. Only the main shares of the kinetic energy are given.", "The remaining notes are on the crystal's structure and ground state.", "r²SCAN can choose the wrong magnetic order, or give one to a crystal that really has none."], "caution": "Some of these results are doubtful; see the notes after them.", "structure": {"cell": {"a": 2.896, "b": 5.037, "c": 11.014}, "sites": [["Mn", "4c", 0.2117, 0.25, 0], ["Mo", "4d", 0.2504, 0.249, 0.25], ["N", "8e", 0.2527, 0.5839, 0.6319]], "relaxed_in": "r²SCAN", "starting_structure": "a calculated one from the Materials Project"}, "values": {"infrared_active_lines": 16, "strongest_line_cm-1": 529, "its_intensity_km_per_mol": 439, "total_intensity_km_per_mol": 1920, "highest_polar_longitudinal_frequency_cm-1": 667, "lines": [{"frequency_cm-1": 73, "symmetry": "B1g", "relative_intensity": null, "raman_active": true, "kinetic_energy": "Mo 81%, N 18%"}, {"frequency_cm-1": 73, "symmetry": "Ag", "relative_intensity": null, "raman_active": true, "kinetic_energy": "Mo 77%, N 17%"}, {"frequency_cm-1": 79, "symmetry": "B1u (∥ c)", "relative_intensity": 0, "raman_active": false, "kinetic_energy": "Mn 99%"}, {"frequency_cm-1": 88, "symmetry": "Au", "relative_intensity": null, "raman_active": false, "kinetic_energy": "Mn 99%"}, {"frequency_cm-1": 97, "symmetry": "B2u (∥ b)", "relative_intensity": 27, "raman_active": false, "kinetic_energy": "Mn 69%, Mo 27%"}, {"frequency_cm-1": 108, "symmetry": "B3u (∥ a)", "relative_intensity": 23, "raman_active": false, "kinetic_energy": "Mn 69%, Mo 27%"}, {"frequency_cm-1": 133, "symmetry": "B3g", "relative_intensity": null, "raman_active": true, "kinetic_energy": "Mn 100%"}, {"frequency_cm-1": 135, "symmetry": "Ag", "relative_intensity": null, "raman_active": true, "kinetic_energy": "Mn 94%"}, {"frequency_cm-1": 163, "symmetry": "B2g", "relative_intensity": null, "raman_active": true, "kinetic_energy": "Mn 75%, Mo 24%"}, {"frequency_cm-1": 202, "symmetry": "B3g", "relative_intensity": null, "raman_active": true, "kinetic_energy": "Mo 82%, N 18%"}, {"frequency_cm-1": 205, "symmetry": "B1g", "relative_intensity": null, "raman_active": true, "kinetic_energy": "Mn 98%"}, {"frequency_cm-1": 228, "symmetry": "B1g", "relative_intensity": null, "raman_active": true, "kinetic_energy": "Mn 96%"}, {"frequency_cm-1": 235, "symmetry": "B2g", "relative_intensity": null, "raman_active": true, "kinetic_energy": "Mn 100%"}, {"frequency_cm-1": 241, "symmetry": "B2u (∥ b)", "relative_intensity": 0, "raman_active": false, "kinetic_energy": "Mo 86%"}, {"frequency_cm-1": 245, "symmetry": "Ag", "relative_intensity": null, "raman_active": true, "kinetic_energy": "Mo 88%"}, {"frequency_cm-1": 257, "symmetry": "Au", "relative_intensity": null, "raman_active": false, "kinetic_energy": "Mo 88%"}, {"frequency_cm-1": 276, "symmetry": "B2u (∥ b)", "relative_intensity": 0, "raman_active": false, "kinetic_energy": "Mn 98%"}, {"frequency_cm-1": 290, "symmetry": "B1u (∥ c)", "relative_intensity": 95, "raman_active": false, "kinetic_energy": "Mn 69%, Mo 21%", "motion": "stretches Mn–N"}, {"frequency_cm-1": 294, "symmetry": "B2g", "relative_intensity": null, "raman_active": true, "kinetic_energy": "Mo 68%, Mn 24%"}, {"frequency_cm-1": 351, "symmetry": "B3u (∥ a)", "relative_intensity": 0, "raman_active": false, "kinetic_energy": "Mo 97%"}, {"frequency_cm-1": 352, "symmetry": "B1g", "relative_intensity": null, "raman_active": true, "kinetic_energy": "Mo 93%"}, {"frequency_cm-1": 459, "symmetry": "B2g", "relative_intensity": null, "raman_active": true, "kinetic_energy": "N 99%", "motion": "stretches Mo–N and Mn–N"}, {"frequency_cm-1": 460, "symmetry": "Au", "relative_intensity": null, "raman_active": false, "kinetic_energy": "N 97%", "motion": "stretches Mo–N and Mn–N"}, {"frequency_cm-1": 465, "symmetry": "B1u (∥ c)", "relative_intensity": 0, "raman_active": false, "kinetic_energy": "N 100%", "motion": "stretches Mo–N and Mn–N"}, {"frequency_cm-1": 482, "symmetry": "B3g", "relative_intensity": null, "raman_active": true, "kinetic_energy": "N 100%", "motion": "stretches Mo–N and Mn–N"}, {"frequency_cm-1": 496, "symmetry": "B1u (∥ c)", "relative_intensity": 0, "raman_active": false, "kinetic_energy": "N 99%", "motion": "stretches Mo–N and Mn–N"}, {"frequency_cm-1": 501, "symmetry": "Au", "relative_intensity": null, "raman_active": false, "kinetic_energy": "N 94%", "motion": "stretches Mo–N and Mn–N"}, {"frequency_cm-1": 504, "symmetry": "B3g", "relative_intensity": null, "raman_active": true, "kinetic_energy": "N 100%", "motion": "stretches Mo–N and Mn–N"}, {"frequency_cm-1": 506, "symmetry": "B2g", "relative_intensity": null, "raman_active": true, "kinetic_energy": "N 99%", "motion": "stretches Mn–N and Mo–N"}, {"frequency_cm-1": 506, "symmetry": "B2u (∥ b)", "relative_intensity": 2, "raman_active": false, "kinetic_energy": "N 88%", "motion": "stretches Mo–N"}, {"frequency_cm-1": 512, "symmetry": "Ag", "relative_intensity": null, "raman_active": true, "kinetic_energy": "N 88%", "motion": "stretches Mo–N and Mn–N"}, {"frequency_cm-1": 528, "symmetry": "B3u (∥ a)", "relative_intensity": 78, "raman_active": false, "kinetic_energy": "N 81%, Mo 19%", "motion": "stretches Mo–N"}, {"frequency_cm-1": 529, "symmetry": "B2u (∥ b)", "relative_intensity": 100, "raman_active": false, "kinetic_energy": "N 80%, Mo 20%", "motion": "stretches Mo–N"}, {"frequency_cm-1": 531, "symmetry": "B1g", "relative_intensity": null, "raman_active": true, "kinetic_energy": "N 86%", "motion": "stretches Mo–N and Mn–N"}, {"frequency_cm-1": 543, "symmetry": "Ag", "relative_intensity": null, "raman_active": true, "kinetic_energy": "N 82%, Mo 18%", "motion": "stretches Mo–N"}, {"frequency_cm-1": 568, "symmetry": "B1g", "relative_intensity": null, "raman_active": true, "kinetic_energy": "N 95%", "motion": "stretches Mo–N and Mn–N"}, {"frequency_cm-1": 581, "symmetry": "B3u (∥ a)", "relative_intensity": 13, "raman_active": false, "kinetic_energy": "N 97%", "motion": "stretches Mo–N and Mn–N"}, {"frequency_cm-1": 582, "symmetry": "B2g", "relative_intensity": null, "raman_active": true, "kinetic_energy": "N 93%", "motion": "stretches Mo–N and Mn–N"}, {"frequency_cm-1": 589, "symmetry": "Au", "relative_intensity": null, "raman_active": false, "kinetic_energy": "N 97%", "motion": "stretches Mo–N and Mn–N"}, {"frequency_cm-1": 604, "symmetry": "B3u (∥ a)", "relative_intensity": 0, "raman_active": false, "kinetic_energy": "N 100%", "motion": "stretches Mo–N and Mn–N"}, {"frequency_cm-1": 614, "symmetry": "B1g", "relative_intensity": null, "raman_active": true, "kinetic_energy": "N 97%", "motion": "stretches Mo–N and Mn–N"}, {"frequency_cm-1": 631, "symmetry": "B1u (∥ c)", "relative_intensity": 99, "raman_active": false, "kinetic_energy": "N 75%, Mo 25%", "motion": "stretches Mo–N"}, {"frequency_cm-1": 651, "symmetry": "B2u (∥ b)", "relative_intensity": 0, "raman_active": false, "kinetic_energy": "N 99%", "motion": "stretches Mn–N and Mo–N"}, {"frequency_cm-1": 666, "symmetry": "Ag", "relative_intensity": null, "raman_active": true, "kinetic_energy": "N 100%", "motion": "stretches Mn–N and Mo–N"}, {"frequency_cm-1": 679, "symmetry": "B3g", "relative_intensity": null, "raman_active": true, "kinetic_energy": "N 82%, Mo 18%", "motion": "stretches Mo–N and Mn–N"}]}, "ground_state": {"method": "r²SCAN", "program": "dft", "energy_above_hull_meV_per_atom": 11, "magnetic_order": "antiferromagnetic"}, "notes_on_the_results": {"notes": ["HSE06 gave no electronic permittivity. The response to a field didn't converge with the k-points of our usual mesh, and no finer one was run. So PBEsol stood in for HSE06, with a U of 3.9 eV on Mn and 4.38 eV on Mo. In our tests PBEsol+U's value was 8 to 34% above HSE06's in seven magnets, and 81% in one with a narrow gap, so it doesn't compare well with another crystal's in HSE06.", "The second strongest line, at 631 cm⁻¹, is 99% as strong as the strongest, so a small error could make them change places.", "The Born charges, as means over directions and each element's atoms, are 2.82 for Mn, 0.87 for Mo and −1.85 for N. A line's dipole needn't follow from the mean Born charges, since their principal values run from 2.25 to 3.83 for Mn and from 0.30 to 1.19 for Mo.", "The remaining notes are on the crystal's structure and ground state.", "The crystal's relaxation began in space group P6_3/mmc with 8 atoms in the primitive cell, and didn't keep that symmetry.", "The crystal lies 11 meV per atom above another structure of this formula, one from our own calculations in space group P6_3/mmc.", "A non-collinear magnetic order, of which none was calculated, is likely to be lower.", "Without a U, the gap in r²SCAN of a compound with moments on an open d shell can be several times too narrow."]}, "run_times": {"this_property": ["r²SCAN finite-difference Γ-point phonons with their ground state (32 atoms, 120 k-points, spin-polarised): 26 min on 16 vCPUs (AMD EPYC).", "r²SCAN single point with Berry-phase polarisation, 14 runs (32 atoms, 224 k-points, spin-polarised): 4.0 to 16 min each on 16 vCPUs, summing to 2.2 h.", "HSE06 single point (32 atoms, 24 k-points, spin-polarised): 49 s on 16 vCPUs (AMD EPYC).", "HSE06 DFPT permittivity and Born charges with their ground state (32 atoms, 24 k-points, spin-polarised): 43 min on 32 vCPUs (AMD EPYC).", "PBEsol+U single point (32 atoms, 36 k-points, spin-polarised): 19 s on 4 vCPUs (AMD EPYC).", "PBEsol+U single point (32 atoms, 120 k-points, spin-polarised): 17 s on 16 vCPUs (AMD EPYC).", "PBEsol+U single point with band energies, 3 runs (32 atoms, 120 k-points, spin-polarised): from 20 s (bands at 7 k-points) to 42 s (bands at 103 k-points) on 16 vCPUs (AMD EPYC), summing to 84 s.", "PBEsol+U DFPT permittivity and Born charges with their ground state (32 atoms, 72 k-points, 480-point k-mesh for the field's response in a reduced basis, spin-polarised): 18 min on 32 vCPUs (AMD EPYC).", "Together these used 75 vCPU-hours."]}}